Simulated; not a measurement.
{"formula": "HfZrO4", "space_group": "P2_1", "property": "point defect", "of": {"defect": "Y on Hf's site"}, "method": {"name": "DD-RSH-CAM supercell at one k-point, with the atoms relaxed from where r²SCAN left them after a search in PBEsol, and corrected for its size, with r²SCAN's changes of energy in a larger supercell of 192 atoms", "program": "VASP 6.6.1, with our DFT code for the band gap and the permittivities, and pydefect 0.10.1 for the correction", "known_error": "Four deep acceptors' levels were 0.4 to 1.2 eV deeper than measured; those tests had no larger supercell and no relaxation in the hybrid. This method failed a later check on impurities of many sorts, though it would have passed without the cases in Ge. It missed 6 of 24 measured levels, and we allowed at most a fifth. With each missed one put at a band edge, it was off by 19% of the gap on average, and a guess of mid-gap by 28%. That leaves out 82 more, which it hadn't settled or hadn't been run for. Of the 17 in hosts other than Ge it missed 3, and was off by 14%, against that guess's 25%."}, "notes": ["Charges from +1 to −1 were calculated, in a supercell of 96 atoms whose images lie 10.5 Å apart. There, at one mean-value k-point, away from Γ, VASP relaxed 26 defect structures with PBEsol, and then, with r²SCAN, the best at each charge that the defect held. A relaxation stops, often at its first step in the second functional, once it is predicted to gain under 4 meV more in the first or 8 meV in the second, and that gain is counted. One that runs out of steps may have up to 50 meV left. The size correction (after Kumagai and Oba) uses a static permittivity of 20 to 26 by axis.", "VASP then relaxed the perfect cell and three of the defect's structures in DD-RSH-CAM, on the same lattice. The perfect cell's atoms moved by up to 0.06 Å, which gained 0.19 eV, and the defect's structures were given the same moves beforehand. The valence-band top is the perfect cell's highest level, moved by r²SCAN's step from its k-point to the true top. The gap of 6.74 eV is DD-RSH-CAM's by our DFT code on r²SCAN's structure, plus the 0.06 eV by which relaxing widened it at the cell's k-point. These values leave out spin–orbit coupling, which narrows the ground state's gap by 0.03 eV. DD-RSH-CAM's share of exact exchange falls from 100% at short range to 20% at long range, which is the inverse of the crystal's electronic permittivity, and is half way between at 0.3 Å. Where a band edge is made of d levels whose shell isn't full, DD-RSH-CAM's gap can be far too wide: by 1 to 3 eV in the monoxides from MnO to NiO (Liu et al., 2020, J. Phys.: Condens. Matter 32, 015502). In our tests it is 0.7 eV too wide in TiO₂, whose shell is empty, and in LiCoO₂, whose cobalt has no moment, it is 6.5 eV where HSE06 gives 4.2.", "This Y has no valence electron left to give once the defect's charge is −1, so at +1 the further holes are on the host's atoms. Only the nearest neighbours are listed, so longer bonds may be left out.", "The remaining notes are on the crystal's structure and ground state.", "The gap in r²SCAN is typically 20 to 30% too narrow, by our tests."], "caution": "Some of these results are doubtful; see the notes after them.", "structure": {"cell": {"a": 5.051, "b": 5.078, "c": 5.267, "beta": 90.03}, "sites": [["Hf", "2a", 0.2324, 0, 0.032], ["Zr", "2a", 0.2341, 0.5011, 0.4687], ["O", "2a", 0.0367, 0.2498, 0.7327], ["O", "2a", 0.0386, 0.7501, 0.7709], ["O", "2a", 0.428, 0.1387, 0.3662], ["O", "2a", 0.4338, 0.6433, 0.133]], "relaxed_in": "r²SCAN", "starting_structure": "an ordered model of a disordered alloy, made by putting other elements into a structure from the Materials Project or the Crystallography Open Database and relaxing it with the learned potential PET-OMat"}, "values": {"host_band_gap_eV": 6.74, "stable_charges": [1, -1], "further_charges_may_be_stable": true, "transition_levels": [{"charges": "+1/-1", "above_valence_band_eV": 1.5, "below_conduction_band_eV": 5.24}]}, "ground_state": {"method": "r²SCAN", "program": "our DFT code", "energy_above_hull_meV_per_atom": 19, "magnetic_order": "none"}, "notes_on_the_results": {"notes": ["With r²SCAN, VASP also relaxed the states that are stable or nearly so in a larger supercell, of 192 atoms whose images lie 14.3 Å apart, and corrected them likewise. That changed their energies by −0.02 eV at +1, −0.01 eV at 0 and −0.01 eV at −1. DD-RSH-CAM wasn't run in that cell, and its energies at those charges are given the same changes.", "As the Fermi level rises through the gap, the defect's charge goes from +1 to −1. (+1/−1) lies 1.50 eV above the valence-band top and 5.24 eV below the conduction-band bottom. It takes more than one electron at once, but there the charge 0 lies 0.06 eV higher, so near that a negative U isn't shown.", "Counting from the valence-band top, the study from r²SCAN's energies, in HSE06's gap of 5.7 eV, has (+1/0) unsettled at 0.48 eV; (0/−1) at 0.82 eV. That puts (0/−1) 4.88 eV below HSE06's conduction-band bottom. That study's energy at a charge of 0 isn't plain r²SCAN's, whose self-interaction tends to spread a carrier. The trapped hole's energy is taken from its orbital, as calculated in the same structure without that carrier.", "At a charge of −1, it has 7 O at 2.16 to 2.40 Å, where Hf had 7 O at 2.03 to 2.31 Å. At a charge of +1, it has 7 O at 2.11 to 2.37 Å, where Hf had 7 O at 2.03 to 2.31 Å, and one O atom has moved 1.0 Å off its site, and two O have formed a bond of 1.46 Å.", "The defect's own relaxation in DD-RSH-CAM gained 0.08 eV at +1, 0.08 eV at 0 and 0.01 eV at −1. With self-interaction taken out, the study in r²SCAN traps a hole 0.82 eV from the valence-band top, at a charge of 0. Methods can differ by half an eV or more on such a carrier, even on one structure.", "The following capture's numbers are only for information, and aren't settled, since one of its two states isn't counted as stable. At a charge of 0 the defect can capture an electron from the conduction-band bottom, which frees 5.30 eV. The atoms then move, by 3.4 amu^½ Å in mass-weighted distance, and give 1.32 eV to phonons, so the emission peaks at 3.98 eV. Of that relaxation, 0.28 eV is the correction for the cell's size, mostly for the ions' polarisation beyond it. The motion and its forces are only those within the cell. By the forces that set off that motion, the phonons' mean energy is 51 meV, and so the Huang–Rhys factor is 26. That makes the band 0.61 eV wide at half its height in the cold, and 0.70 eV at 300 K. The two states' parabolas cross 3.0 eV up, which is the classical barrier to capture without light. Any error in DD-RSH-CAM's gap passes into these energies. This capture is at the level (0/−1), 1.44 eV above the valence-band top and 5.30 eV below the conduction-band bottom. That isn't among the levels above, since the state at a charge of 0 misses being stable by 0.06 eV where it comes nearest. In that state, with one unpaired electron and 72% of the atoms' spin on one O, it has 7 O at 2.16 to 2.38 Å, where Hf had 7 O at 2.03 to 2.31 Å.", "The functionals r²SCAN, HSE06 and DD-RSH-CAM agree that this defect can turn positive (a donor level) or negative (an acceptor level), but not on its charges: in r²SCAN it is stable at a charge of +1, 0 and −1; in HSE06 and DD-RSH-CAM at +1 and −1. A level counts here however deep it is, and needn't dope the crystal. Further charges may be stable in DD-RSH-CAM. The one level that can be compared is (+1/−1): HSE06 and DD-RSH-CAM put it 14% and 22% of the way up their gaps, and differ by 8% of the gap. Levels that aren't settled in r²SCAN are left out of this comparison, and the functionals may differ more on those. These results aren't independent: each hybrid starts from r²SCAN's structures and spins and tries no other charge, and r²SCAN takes HSE06's band edges."]}, "run_times": {"this_property": ["Our DFT code, r²SCAN DFPT permittivity and Born charges with their ground state (12 atoms, 90 k-points, further k-points of its own for the field's response): 8 s on 16 vCPUs (AMD EPYC).", "Our DFT code, RPA@r²SCAN dielectric matrix at one q-point with its ground state (12 atoms, 4 k-points, 1,213 empty bands, 150 eV screening cutoff): 12 s on 16 vCPUs (AMD EPYC).", "Our DFT code, DD-RSH-CAM single point (12 atoms, 36 k-points): 28 s on 16 vCPUs (Intel Xeon).", "Our DFT code, DD-RSH-CAM's screened stand-in single point with band energies (12 atoms, 36 k-points, bands at 9 k-points): 82 s on 16 vCPUs (AMD EPYC).", "Our DFT code, r²SCAN single point (12 atoms, 90 k-points): 17 s on 4 vCPUs (Intel Xeon Platinum 8488C).", "Our DFT code, HSE06 single point with band energies (12 atoms, 36 k-points, bands at 9 k-points): 2.0 min on 16 vCPUs (AMD EPYC).", "Our DFT code, r²SCAN single point with band energies (12 atoms, 128 k-points, bands at 4 k-points): 21 s on 4 vCPUs (Intel Xeon).", "Our DFT code, r²SCAN DFPT Γ-point phonons, permittivity and Born charges with their ground state (12 atoms, 90 k-points, further k-points of its own for the field's response): 1.8 min on 4 vCPUs (Intel Xeon 6975P-C).", "pydefect, finite-size charge corrections, 41 runs: 2 to 4 s each on 4 vCPUs, summing to 1.7 min.", "Its runs, timed or not, include those on the perfect crystal, and the semilocal search for the defect's structures."]}}